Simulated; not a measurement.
{"formula": "CsAgSnBr6", "space_group": "P312", "property": "electric field gradients and quadrupole couplings", "method": {"name": "r²SCAN+rVV10", "program": "dft", "known_error": "In our tests on 74 crystals, 83 quadrupole couplings of various elements lay typically 10% from the measured ones, and within 25% four times in five, though small ones can be far off."}, "notes": ["The gradients are for atoms at rest. Vzz is the tensor's principal value of largest size. A coupling is the size of eQVzz/h, for the isotope's tabulated quadrupole moment Q (Stone, IAEA, INDC(NDS)-0833, 2021).", "Spin–orbit coupling is left out, which can move the gradients at and beside Sn. In our tests it moved some heavy elements' by next to nothing, and Bi's in Bi₂Se₃ by over half.", "The remaining notes are on the crystal's structure and ground state.", "r²SCAN+rVV10 puts Cu's and Ag's filled d levels too high, so such a compound's gap is typically 1 to 2 eV too narrow, and can close."], "values": {"sites": {"Cs": {"Vzz_1e21_V_per_m2": -5.65, "asymmetry": 0.0, "isotope": "133Cs", "quadrupole_coupling_size_MHz": 0.468, "highest_NQR_line_MHz": 0.1}, "Ag": {"Vzz_1e21_V_per_m2": 1.58, "asymmetry": 0.0}, "Sn": {"Vzz_1e21_V_per_m2": -0.29, "asymmetry": 0.0}, "Br": {"Vzz_1e21_V_per_m2": 36.7, "asymmetry": 0.36, "Vzz_axis": "towards a neighbouring Sn", "isotope": "79Br", "quadrupole_coupling_size_MHz": 274, "highest_NQR_line_MHz": 140}}}, "structure": {"cell": {"a": 7.066, "c": 8.021}, "sites": [["Cs", "1a", 0, 0, 0], ["Ag", "1d", "1/3", "2/3", 0.5], ["Sn", "1f", "2/3", "1/3", 0.5], ["Br", "6l", 0.3722, 0.0236, 0.6905]], "relaxed_in": "r²SCAN+rVV10", "starting_structure": "a calculated one from the Alexandria database"}, "ground_state": {"method": "r²SCAN+rVV10", "program": "dft", "energy_above_hull_meV_per_atom": 84, "magnetic_order": "none"}, "notes_on_the_results": {"notes": ["By Löwdin's projections, Br's p orbital along the axis of Vzz holds 1.56 electrons, and the two across it 1.91 each on average. These counts move charge from anions to cations, so they compare only between sites with like neighbours, and to about 0.03 electron. In our tests such counts followed large changes of a gradient, but not always those of about 10%."]}, "run_times": {"this_property": ["r²SCAN+rVV10 single point with electric field gradients (9 atoms, 150 k-points): 36 s on 4 vCPUs (Intel Xeon).", "r²SCAN+rVV10 single point (9 atoms, 150 k-points): 47 s on 4 vCPUs (Intel Xeon).", "Together these used 5.5 vCPU-minutes."]}}